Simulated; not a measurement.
{"formula": "GdNi4P2", "space_group": "P4_2/mnm", "property": "magnetic ground state among collinear orders", "method": {"name": "r²SCAN", "program": "dft", "known_error": "On compounds whose moments are Gd's in our tests, it told rightly whether a magnet has a net moment or is an antiferromagnet in 74 of 88, and gave a net moment to 14 of the 68 antiferromagnets. Its competing phases and elements may have used one too. Put on one zero, their energies agreed within 0.13 meV per atom in nine of ten, but about one magnetic run in fifty ended in another state."}, "notes": ["The moments are spins alone, and a site's is that within a sphere whose radius is about 0.4 of its atom's shortest bond.", "r²SCAN can choose the wrong magnetic order in a metal."], "caution": "Some of these results are doubtful; see the notes after them.", "structure": {"cell": {"a": 7.098, "c": 3.575}, "sites": [["Gd", "2a", 0, 0, 0], ["Ni", "8i", 0.162, 0.5847, 0], ["P", "4f", 0.2791, 0.2791, 0]], "relaxed_in": "r²SCAN", "starting_structure": "a calculated one from the Open Quantum Materials Database"}, "values": {"magnetic_order": "antiferromagnetic", "kind_of_order_is_decided_in_this_method": true, "net_moment_μB_per_formula_unit": 0.0, "site_moments_μB": {"Gd": [7.01, -7.01], "Ni": [0.05, -0.05]}, "list_of_orders": [{"order": "the ground state's order (spins opposed in none of the Gd–Gd pairs at 3.57 Å, all at 5.33 Å and none at 7.10 Å)", "energy_meV_per_magnetic_atom": -6.3}, {"order": "spins opposed in none of the Gd–Gd pairs at 3.57 Å, half at 5.33 Å and all at 7.10 Å", "energy_meV_per_magnetic_atom": -1.7}, {"order": "spins opposed in none of the Gd–Gd pairs at 3.57 Å, half at 5.33 Å and half at 7.10 Å", "energy_meV_per_magnetic_atom": -0.4}, {"order": "parallel spins", "energy_meV_per_magnetic_atom": 0}, {"order": "spins opposed in all of the Gd–Gd pairs at 3.57 Å, half at 5.33 Å and all at 7.10 Å", "energy_meV_per_magnetic_atom": 0.5}]}, "ground_state": {"method": "r²SCAN", "program": "dft", "energy_above_hull_meV_per_atom": 17}, "notes_on_the_results": {"notes": ["By their coarse meshes of k-points, the list's energies can be several meV off.", "Spins are parallel out to 3.57 Å, and opposed in all of the Gd–Gd pairs at 5.33 Å and in none at 7.10 Å. The spins form alternating (100) layers, 3.5 Å apart.", "This is the lowest state found from eight collinear starts. The list's distances and energies, per Gd, are from rougher runs with fewer k-points, on the structure relaxed from parallel spins. With the full k-points, and relaxed only where that promised a gain, this state lies 4.7 meV per Gd below parallel spins. Relaxing this order promised next to no gain, so its structure is the one to which the parallel start relaxed. The list leaves out further states, from +1.8 up."]}}